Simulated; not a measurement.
{"formula": "Rb2PaUS6", "space_group": "Fm-3m", "property": "electric field gradients and quadrupole couplings", "method": {"name": "r²SCAN+rVV10", "program": "dft", "known_error": "In our tests on 74 crystals, none a known magnet or with a U, 83 quadrupole couplings lay typically 10% from the measured ones, but small ones can be far off, and in four salts with nearly degenerate d orbitals Fe's Mössbauer splittings were mostly 1.6 to 3 times too large."}, "notes": ["The gradients are for atoms at rest. Vzz is the tensor's principal value of largest size. A coupling is the size of eQVzz/h, for the isotope's tabulated quadrupole moment Q (Stone, IAEA, INDC(NDS)-0833, 2021).", "Spin–orbit coupling is left out, which can move the gradients at and beside Pa and U. In our tests it moved some heavy elements' by next to nothing, and Bi's in Bi₂Se₃ by over half.", "The gradients are those of the magnetic state, whose order, uneven filling of the orbitals or slight distortion can give a site a gradient or an asymmetry that the structure's symmetry forbids. Where it makes a site's atoms differ, the largest is given. An NQR line leaves out the hyperfine field of that order, which would split it.", "The remaining notes are on the crystal's structure and ground state.", "Few compounds of Pa have been made, so a missing competing phase is likelier than usual.", "A partly filled 5f shell has several states in r²SCAN, and a calculation can end in one that is up to 0.1 eV per atom above the lowest, with another gap and another ranking of the magnetic orders.", "The ground state's moments on uranium are the spins alone, without the orbital moments that spin–orbit coupling brings. The real moments on uranium, and their order, may be quite different, or they may vanish.", "r²SCAN puts the filled 5f levels of uranium too high and the empty ones too low, so the real gap may be much wider than r²SCAN's.", "With spin–orbit coupling a gap in r²SCAN+rVV10 is usually too narrow, so it needn't be nearer the real one than the gap without.", "r²SCAN+rVV10 can choose the wrong magnetic order, or give one to a crystal that really has none."], "structure": {"cell": {"a": 10.424}, "sites": [["Rb", "8c", 0.25, 0.25, 0.25], ["Pa", "4a", 0, 0, 0], ["U", "4b", 0.5, 0.5, 0.5], ["S", "24e", 0.251, 0, 0]], "relaxed_in": "r²SCAN+rVV10", "starting_structure": "a calculated one from the Alexandria database"}, "values": {"sites": {"Rb": {"Vzz_1e21_V_per_m2": 0.0}, "Pa": {"Vzz_1e21_V_per_m2": null}, "U": {"Vzz_1e21_V_per_m2": 0.0}, "S": {"Vzz_1e21_V_per_m2": -0.37, "asymmetry": 0.0, "Vzz_axis": "along ⟨100⟩ (along its bonds to Pa and U)", "isotope": "33S", "quadrupole_coupling_size_MHz": 0.629, "highest_NQR_line_MHz": 0.314}}}, "ground_state": {"method": "r²SCAN+rVV10", "program": "dft", "energy_above_hull_meV_per_atom": 1, "magnetic_order": "antiferromagnetic"}, "notes_on_the_results": {"notes": ["In 10²¹ V/m², Vzz comes out as +0.04 (asymmetry 0.00) at Pa. That isn't given as a value, since the f shell may be partly filled, and this calculation can't be relied on for which of its orbitals are filled.", "Among the atoms of S, Vzz lies along 3 different directions.", "By Löwdin's projections, S's p orbital along the axis of Vzz holds 1.43 electrons, and the two across it 1.57 each on average. These counts move charge from anions to cations, so they compare only between sites with like neighbours, and to about 0.03 electron. In our tests an imbalance of under 0.2 electron followed the gradient poorly."]}, "run_times": {"this_property": ["r²SCAN+rVV10 single point with electric field gradients (20 atoms, 64 k-points, spin-polarised): 31 s on 16 vCPUs (AMD EPYC).", "r²SCAN+rVV10 single point (20 atoms, 64 k-points, spin-polarised): 31 s on 16 vCPUs (AMD EPYC).", "Together these used 17 vCPU-minutes."]}}